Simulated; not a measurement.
{"material": "TiN on Ge(001)", "family": "metallic compounds on silicon and germanium", "design": {"semiconductor": "Ge", "face": "(001)", "contact": "TiN"}, "name": "TiN on Ge(001)", "semiconductor": "Ge", "semiconductor_face": "(001)", "contact": "TiN", "contact_structure": "rock salt", "contact_space_group": "Fm-3m", "spin": "none, so any magnetic order is left out", "terminating_element": null, "segregated_element": null, "method": "Periodic cells of alternating semiconductor and contact, each with two interfaces and its own orientation of the contact, which takes the strain. The learned potential PET-MAD chose each cell's endings and arrangement. Our DFT code then relaxed all but the semiconductor's middle in r²SCAN (PAW, 480 eV). A barrier joins r²SCAN's Fermi level to the bulk's HSE06 band edges through the electrostatic potential in that middle, with spin–orbit coupling in the valence edge. It and the interface energy are means of the cell's two interfaces. The interface energy is against the bulk semiconductor and the strained contact, whose strain energy is the learned potential's, at the chemical potentials given, and against the pure element for any added atoms. A relaxation has settled once its forces are under 0.12 eV/Å and the next step promises under 0.03 eV, or once they are under 0.35 eV/Å and two steps have gained under 0.03 eV.", "check_against_measurements": {"summary": "This method failed its comparison with measurements on such contacts. Against published barriers of 12 compound contacts on Si and Ge, half of them sputtered nitrides and most with one reading, it was 0.30 eV off (root mean square). The difference between two contacts was 0.36 eV off, which is worse than the 0.26 eV of predicting none, and had the right sign in only 7 of 18 pairs that differ by 0.2 eV or more. Three of the nitrides, including the worst miss, had an amorphous layer at the interface, which the calculation lacks, but it fails without them too. SiGe and interface energies are unchecked. So these values are this method's, and aren't known to be a real contact's.", "properties": {}}, "known_limit": "In the comparison with measurements, six of the seven contacts on Ge whose electron barriers were calculated under 0.35 eV measure 0.49 to 0.60 eV. So a low calculated electron barrier on Ge, or a high one for holes, is probably not a real contact's.", "notes": ["with one cell, the barrier is that of the arrangement found, and another search could give a different one", "every interface is clean and at 0 K; the search lets the outer 3 to 4 Å of each crystal mix, which for a reactive metal can take up most or all of the contact, as that may be only 11 Å thick", "the search is short and can miss the lowest arrangement, and the barriers have no image lowering or band bending", "the k-mesh is shifted to leave out the zone's centre, so states at a band's very edge aren't sampled; a negative barrier means that the Fermi level lies in the band, and its size is rough", "VASP supplied the band edges' small steps from the k-mesh to the true extrema, and the spin–orbit shift"], "caution": "Some of these results are doubtful; see the notes after them.", "electron_barrier_eV": 0.79, "hole_barrier_eV": -0.13, "hse06_band_gap_eV": 0.65, "interface_energy_J_per_m2": 1.83, "values_are": "means over the cells", "cells_without_a_result": 0, "barrier_standard_error_eV": 0.14, "barrier_standard_error_is": "from the 0.14 eV by which such a contact's cells usually scatter", "chemical_potentials_against_the_elements_eV": {"Ge": 0.0, "Ti": -1.95, "N": -1.95}, "cells": [{"contact_face": "(100)", "contact_strains_percent": [-0.0, -0.0], "area_angstrom2": 80.5, "formula": "Ge95N63Ti63", "electron_barrier_eV": 0.79, "hole_barrier_eV": -0.13, "interface_energy_J_per_m2": 1.83, "k_mesh": [4, 4, 1], "largest_force_eV_per_angstrom": 0.076, "relaxation_settled": true, "thickest_mixed_layer_angstrom": 0.0, "contact_atoms": 126, "contact_atoms_over_3.6_angstrom_from_the_semiconductors": 96, "structure_from_the_learned_potential": {"lattice_angstrom": [[4.013, 8.027, 0.0], [-8.027, 4.013, 0.0], [2.423, 2.686, 43.512]], "species": ["N", "N", "N", "N", "N", "N", "N", "N", "N", "Ti", "Ti", "Ti", "Ti", "Ti", "Ti", "Ti", "Ti", "Ti", "Ti", "Ti", "Ti", "Ti", "Ti", "Ti", "N", "N", "N", "N", "Ti", "N", "Ti", "Ti", "N", "N", "N", "N", "Ge", "Ge", "Ge", "Ge", "Ge", "Ge", "Ge", "Ge", "Ge", "Ge", "Ge", "Ge", "Ge", "Ge", "Ge", "Ge", "Ge", "Ge", "Ge", "Ge", "Ge", "Ge", "Ge", "Ge", "Ge", "Ge", "Ge", "Ge", "Ge", "Ge", "Ge", "Ge", "Ge", "Ge", "Ge", "Ge", "Ge", "Ge", "Ge", "Ge", "Ge", "Ge", "Ge", "Ge", "Ge", "Ge", "Ge", "Ge", "Ge", "Ge", "Ge", "Ge", "Ge", "Ge", "Ge", "Ge", "Ge", "Ge", "Ge", "Ge", "Ge", "Ge", "Ge", "Ge", "Ge", "Ge", "Ge", "Ge", "Ge", "Ge", "Ge", "Ge", "Ge", "Ge", "Ge", "Ge", "Ge", "Ge", "Ge", "Ge", "Ge", "Ge", "Ge", "Ge", "Ge", "Ge", "Ge", "Ge", "Ge", "Ge", "Ge", "Ge", "Ge", "Ge", "Ge", "N", "N", "N", "Ti", "N", "N", "N", "Ti", "Ti", "N", "N", "N", "Ti", "Ti", "Ti", "Ti", "Ti", "Ti", "Ti", "Ti", "Ti", "Ti", "Ti", "Ti", "Ti", "Ti", "Ti", "N", "N", "N", "N", "N", "N", "N", "N", "N", "N", "N", "N", "N", "N", "N", "N", "N", "N", "Ti", "Ti", "Ti", "Ti", "Ti", "Ti", "Ti", "Ti", "Ti", "N", "N", "N", "N", "N", "N", "N", "N", "N", "Ti", "Ti", "Ti", "Ti", "Ti", "Ti", "Ti", "Ti", "Ti", "N", "N", "N", "N", "N", "N", "N", "N", "N", "Ti", "Ti", "Ti", "Ti", "Ti", "Ti", "Ti", "Ti", "Ti"], "cartesian_positions_angstrom": [[-2.569, 3.225, -17.493], [-2.568, 9.903, -17.492], [-1.221, 5.894, -17.49], [0.114, 8.557, -17.488], [2.795, 7.243, -17.478], [-5.228, 4.55, -17.476], [0.114, 1.879, -17.479], [-3.903, 7.244, -17.468], [1.449, 4.544, -17.468], [-4.569, 2.54, -17.524], [-0.545, 3.886, -17.522], [-1.909, 1.206, -17.52], [-7.235, 3.897, -17.515], [-1.897, 7.9, -17.516], [-4.595, 9.239, -17.511], [-3.255, 5.246, -17.509], [0.801, 6.562, -17.513], [-5.891, 6.559, -17.496], [-1.219, 5.887, -15.497], [-2.566, 9.912, -15.496], [-2.568, 3.22, -15.486], [0.112, 1.88, -15.458], [2.798, 7.254, -15.39], [0.098, 8.56, -15.386], [-1.9, 1.253, -15.409], [-7.209, 3.886, -15.402], [-4.578, 2.506, -15.399], [-4.58, 9.289, -15.396], [1.452, 4.544, -15.364], [0.793, 6.532, -15.395], [-5.23, 4.534, -15.365], [-3.891, 7.247, -15.364], [-0.6, 3.881, -15.397], [-5.91, 6.531, -15.38], [-1.896, 7.901, -15.366], [-3.202, 5.261, -15.359], [-4.48, 4.087, -12.778], [0.583, 8.108, -12.738], [-4.491, 7.933, -12.719], [3.161, 7.945, -12.718], [0.926, 4.079, -12.702], [0.03, 2.001, -11.535], [-3.972, 2.102, -11.427], [0.137, 6.058, -11.402], [-4.094, 10.004, -11.4], [-4.034, 5.973, -11.318], [-2.015, 10.028, -10.04], [-1.942, 6.021, -10.024], [-1.95, 2.151, -10.003], [-6.065, 5.917, -9.942], [2.03, 6.023, -9.848], [-1.995, 8.029, -8.591], [2.033, 8.117, -8.557], [-1.966, 4.078, -8.512], [-6.047, 3.946, -8.514], [-6.042, 7.972, -8.516], [-4.004, 8.0, -7.136], [0.009, 8.062, -7.142], [-4.01, 4.016, -7.124], [4.002, 8.025, -7.087], [0.011, 4.027, -7.067], [0.002, 10.045, -5.686], [-4.012, 6.014, -5.684], [-4.019, 10.012, -5.69], [0.001, 2.008, -5.667], [0.007, 6.057, -5.685], [2.007, 6.02, -4.257], [-2.007, 2.007, -4.257], [-2.007, 6.02, -4.257], [-2.007, 10.033, -4.257], [-6.02, 6.02, -4.257], [2.007, 8.027, -2.838], [-2.007, 4.013, -2.838], [-2.007, 8.027, -2.838], [-6.02, 4.013, -2.838], [-6.02, 8.027, -2.838], [-4.013, 8.027, -1.419], [0.0, 0.0, -1.419], [0.0, 4.013, -1.419], [0.0, 8.027, -1.419], [-4.013, 4.013, -1.419], [-4.013, 10.033, 0.0], [0.0, 2.007, 0.0], [0.0, 6.02, 0.0], [0.0, 10.033, 0.0], [-4.013, 6.02, 0.0], [-2.007, 6.02, 1.419], [-2.007, 10.033, 1.419], [-6.02, 6.02, 1.419], [2.007, 6.02, 1.419], [-2.007, 2.007, 1.419], [-2.007, 8.027, 2.838], [-6.02, 4.013, 2.838], [-6.02, 8.027, 2.838], [2.007, 8.027, 2.838], [-2.007, 4.013, 2.838], [0.0, 4.013, 4.257], [0.0, 8.027, 4.257], [-4.013, 4.013, 4.257], [-4.013, 8.027, 4.257], [0.0, 0.0, 4.257], [-0.007, 6.02, 5.667], [0.004, 10.032, 5.687], [-4.043, 6.026, 5.69], [-3.984, 10.027, 5.686], [-0.014, 2.006, 5.685], [2.011, 6.011, 7.066], [-2.018, 6.032, 7.086], [-2.013, 2.004, 7.126], [-6.056, 6.01, 7.136], [-1.98, 10.024, 7.143], [1.936, 4.037, 8.513], [-2.09, 4.042, 8.515], [2.058, 7.987, 8.515], [-1.93, 8.0, 8.558], [-6.034, 4.002, 8.593], [-4.028, 8.007, 9.844], [-0.119, 4.064, 9.94], [0.129, 7.972, 10.004], [-4.028, 11.978, 10.029], [-4.036, 4.025, 10.04], [-0.066, 2.033, 11.318], [-4.064, 6.106, 11.397], [-3.997, 9.894, 11.403], [-3.939, 1.968, 11.424], [-0.024, 5.993, 11.537], [2.054, 5.094, 12.711], [-2.109, 6.878, 12.719], [-6.133, 6.502, 12.723], [-1.946, 9.457, 12.74], [-1.956, 2.487, 12.777], [-0.778, 1.194, 15.37], [-6.163, 3.901, 15.374], [0.493, 3.902, 15.388], [-6.813, 5.896, 15.374], [-3.52, 9.238, 15.403], [-3.532, 2.568, 15.407], [1.855, 6.619, 15.409], [-5.51, 8.581, 15.373], [-1.503, 3.221, 15.376], [-4.777, 6.582, 15.406], [-2.152, 5.2, 15.412], [-0.774, 7.917, 15.421], [-1.493, 9.931, 15.394], [-2.796, 7.231, 15.401], [-0.146, 5.905, 15.47], [1.197, 8.585, 15.496], [-4.151, 4.569, 15.507], [-4.163, 11.248, 15.507], [0.52, 3.88, 17.505], [-0.793, 1.242, 17.518], [-3.492, 9.227, 17.521], [-4.827, 6.597, 17.52], [-2.143, 5.224, 17.527], [-6.166, 3.899, 17.526], [-0.821, 7.924, 17.531], [-3.499, 2.557, 17.533], [1.86, 6.562, 17.533], [-6.819, 5.906, 17.476], [-5.506, 8.581, 17.479], [-1.487, 3.218, 17.485], [-0.143, 5.902, 17.49], [-2.807, 7.234, 17.488], [-1.493, 9.916, 17.497], [-4.156, 11.25, 17.5], [-4.159, 4.57, 17.501], [1.203, 8.585, 17.502], [0.526, 3.896, 19.644], [-4.823, 6.573, 19.65], [-2.149, 5.233, 19.652], [-0.809, 1.22, 19.646], [-6.162, 3.897, 19.651], [-3.488, 2.559, 19.655], [1.864, 6.573, 19.653], [-3.489, 9.246, 19.652], [-0.81, 7.91, 19.656], [-4.155, 11.255, 19.609], [-1.484, 9.917, 19.62], [1.194, 8.585, 19.615], [-5.497, 8.579, 19.615], [-2.817, 7.245, 19.617], [-0.144, 5.903, 19.612], [-6.832, 5.908, 19.609], [-4.158, 4.566, 19.611], [-1.48, 3.226, 19.614], [-6.828, 5.903, 21.757], [-4.155, 4.566, 21.761], [-1.479, 3.227, 21.757], [-4.155, 11.254, 21.759], [-1.479, 9.918, 21.765], [1.197, 8.578, 21.763], [-5.492, 8.579, 21.761], [-2.817, 7.24, 21.762], [-0.141, 5.904, 21.759], [-3.487, 9.249, 21.763], [-0.812, 7.913, 21.765], [1.864, 6.574, 21.762], [-4.824, 6.576, 21.76], [-2.149, 5.236, 21.762], [0.526, 3.898, 21.759], [-6.164, 3.899, 21.762], [-3.487, 2.561, 21.762], [-0.81, 1.223, 21.76], [-6.162, 3.899, 23.872], [-3.486, 2.559, 23.871], [-0.808, 1.22, 23.869], [-3.484, 9.248, 23.876], [-0.809, 7.913, 23.876], [1.866, 6.573, 23.87], [-4.821, 6.573, 23.869], [-2.148, 5.234, 23.867], [0.529, 3.898, 23.866], [-2.814, 7.245, 23.909], [-0.145, 5.906, 23.91], [-5.491, 8.582, 23.912], [-4.155, 4.567, 23.914], [-1.478, 3.227, 23.904], [-6.833, 5.908, 23.906], [-1.483, 9.92, 23.915], [1.197, 8.583, 23.916], [-4.154, 11.255, 23.909]]}, "structure_relaxed_in_r2scan": {"lattice_angstrom": [[4.013, 8.027, 0.0], [-8.027, 4.013, 0.0], [2.422, 2.692, 43.415]], "species": ["N", "N", "N", "N", "N", "N", "N", "N", "N", "Ti", "Ti", "Ti", "Ti", "Ti", "Ti", "Ti", "Ti", "Ti", "Ti", "Ti", "Ti", "Ti", "Ti", "Ti", "N", "N", "N", "N", "Ti", "N", "Ti", "Ti", "N", "N", "N", "N", "Ge", "Ge", "Ge", "Ge", "Ge", "Ge", "Ge", "Ge", "Ge", "Ge", "Ge", "Ge", "Ge", "Ge", "Ge", "Ge", "Ge", "Ge", "Ge", "Ge", "Ge", "Ge", "Ge", "Ge", "Ge", "Ge", "Ge", "Ge", "Ge", "Ge", "Ge", "Ge", "Ge", "Ge", "Ge", "Ge", "Ge", "Ge", "Ge", "Ge", "Ge", "Ge", "Ge", "Ge", "Ge", "Ge", "Ge", "Ge", "Ge", "Ge", "Ge", "Ge", "Ge", "Ge", "Ge", "Ge", "Ge", "Ge", "Ge", "Ge", "Ge", "Ge", "Ge", "Ge", "Ge", "Ge", "Ge", "Ge", "Ge", "Ge", "Ge", "Ge", "Ge", "Ge", "Ge", "Ge", "Ge", "Ge", "Ge", "Ge", "Ge", "Ge", "Ge", "Ge", "Ge", "Ge", "Ge", "Ge", "Ge", "Ge", "Ge", "Ge", "Ge", "Ge", "Ge", "N", "N", "N", "Ti", "N", "N", "N", "Ti", "Ti", "N", "N", "N", "Ti", "Ti", "Ti", "Ti", "Ti", "Ti", "Ti", "Ti", "Ti", "Ti", "Ti", "Ti", "Ti", "Ti", "Ti", "N", "N", "N", "N", "N", "N", "N", "N", "N", "N", "N", "N", "N", "N", "N", "N", "N", "N", "Ti", "Ti", "Ti", "Ti", "Ti", "Ti", "Ti", "Ti", "Ti", "N", "N", "N", "N", "N", "N", "N", "N", "N", "Ti", "Ti", "Ti", "Ti", "Ti", "Ti", "Ti", "Ti", "Ti", "N", "N", "N", "N", "N", "N", "N", "N", "N", "Ti", "Ti", "Ti", "Ti", "Ti", "Ti", "Ti", "Ti", "Ti"], "cartesian_positions_angstrom": [[-2.563, 3.22, -17.434], [-2.573, 9.903, -17.434], [-1.232, 5.88, -17.433], [0.106, 8.555, -17.445], [2.801, 7.234, -17.434], [-5.235, 4.542, -17.44], [0.106, 1.873, -17.414], [-3.898, 7.241, -17.426], [1.444, 4.542, -17.42], [-4.568, 2.529, -17.489], [-0.505, 3.879, -17.475], [-1.935, 1.167, -17.485], [-7.233, 3.902, -17.474], [-1.882, 7.897, -17.488], [-4.618, 9.222, -17.479], [-3.283, 5.244, -17.468], [0.804, 6.567, -17.481], [-5.877, 6.554, -17.465], [-1.237, 5.883, -15.45], [-2.558, 9.917, -15.448], [-2.564, 3.205, -15.445], [0.115, 1.862, -15.386], [2.804, 7.246, -15.31], [0.094, 8.554, -15.307], [-1.905, 1.243, -15.392], [-7.204, 3.875, -15.395], [-4.574, 2.497, -15.377], [-4.573, 9.293, -15.378], [1.448, 4.545, -15.256], [0.789, 6.517, -15.368], [-5.222, 4.527, -15.295], [-3.898, 7.249, -15.308], [-0.622, 3.876, -15.387], [-5.912, 6.527, -15.355], [-1.899, 7.896, -15.338], [-3.21, 5.264, -15.333], [-4.482, 4.052, -12.752], [0.6, 8.098, -12.715], [-4.545, 7.929, -12.712], [3.188, 7.987, -12.718], [0.873, 4.04, -12.696], [0.007, 2.006, -11.482], [-3.974, 2.072, -11.39], [0.111, 6.046, -11.413], [-4.099, 10.005, -11.419], [-4.04, 5.967, -11.314], [-2.039, 10.028, -10.022], [-1.951, 6.015, -10.008], [-1.966, 2.142, -9.965], [-6.074, 5.921, -9.92], [2.019, 6.02, -9.867], [-1.996, 8.023, -8.582], [2.024, 8.099, -8.557], [-1.975, 4.076, -8.494], [-6.042, 3.947, -8.503], [-6.041, 7.984, -8.522], [-4.007, 8.003, -7.133], [0.008, 8.056, -7.136], [-4.012, 4.014, -7.111], [3.995, 8.023, -7.087], [0.012, 4.02, -7.067], [0.002, 10.039, -5.683], [-4.013, 6.016, -5.683], [-4.02, 10.014, -5.69], [0.002, 2.005, -5.668], [0.008, 6.048, -5.686], [2.007, 6.02, -4.257], [-2.007, 2.007, -4.257], [-2.007, 6.02, -4.257], [-2.007, 10.033, -4.257], [-6.02, 6.02, -4.257], [2.007, 8.027, -2.838], [-2.007, 4.013, -2.838], [-2.007, 8.027, -2.838], [-6.02, 4.013, -2.838], [-6.02, 8.027, -2.838], [-4.013, 8.027, -1.419], [0.0, 0.0, -1.419], [0.0, 4.013, -1.419], [0.0, 8.027, -1.419], [-4.013, 4.013, -1.419], [-4.013, 10.033, 0.0], [0.0, 2.007, 0.0], [0.0, 6.02, 0.0], [0.0, 10.033, 0.0], [-4.013, 6.02, 0.0], [-2.007, 6.02, 1.419], [-2.007, 10.033, 1.419], [-6.02, 6.02, 1.419], [2.007, 6.02, 1.419], [-2.007, 2.007, 1.419], [-2.007, 8.027, 2.838], [-6.02, 4.013, 2.838], [-6.02, 8.027, 2.838], [2.007, 8.027, 2.838], [-2.007, 4.013, 2.838], [0.0, 4.013, 4.257], [0.0, 8.027, 4.257], [-4.013, 4.013, 4.257], [-4.013, 8.027, 4.257], [0.0, 0.0, 4.257], [-0.004, 6.018, 5.672], [0.003, 10.031, 5.687], [-4.034, 6.026, 5.693], [-3.987, 10.026, 5.689], [-0.006, 2.007, 5.686], [2.011, 6.009, 7.073], [-2.012, 6.039, 7.094], [-2.008, 2.006, 7.117], [-6.045, 6.014, 7.139], [-1.981, 10.027, 7.143], [1.961, 4.036, 8.531], [-2.077, 4.036, 8.512], [2.066, 7.996, 8.505], [-1.939, 8.01, 8.567], [-6.028, 4.004, 8.592], [-4.018, 8.017, 9.881], [-0.102, 4.071, 9.93], [0.131, 7.988, 9.977], [-4.023, 11.987, 10.023], [-4.022, 4.048, 10.035], [-0.059, 2.039, 11.329], [-4.048, 6.108, 11.435], [-3.991, 9.923, 11.433], [-3.955, 1.969, 11.406], [-0.005, 6.014, 11.497], [2.028, 5.147, 12.718], [-2.052, 6.845, 12.738], [-6.125, 6.548, 12.736], [-1.938, 9.434, 12.74], [-1.975, 2.48, 12.77], [-0.77, 1.198, 15.367], [-6.162, 3.9, 15.37], [0.497, 3.9, 15.386], [-6.81, 5.903, 15.341], [-3.526, 9.24, 15.4], [-3.529, 2.563, 15.413], [1.858, 6.636, 15.42], [-5.498, 8.583, 15.286], [-1.506, 3.211, 15.327], [-4.762, 6.576, 15.407], [-2.156, 5.192, 15.43], [-0.775, 7.92, 15.428], [-1.49, 9.93, 15.347], [-2.798, 7.219, 15.333], [-0.151, 5.903, 15.426], [1.189, 8.581, 15.481], [-4.143, 4.556, 15.482], [-4.158, 11.268, 15.481], [0.524, 3.866, 17.498], [-0.784, 1.273, 17.504], [-3.476, 9.217, 17.509], [-4.835, 6.619, 17.509], [-2.131, 5.224, 17.512], [-6.161, 3.888, 17.518], [-0.851, 7.943, 17.528], [-3.502, 2.556, 17.527], [1.864, 6.524, 17.511], [-6.816, 5.9, 17.459], [-5.5, 8.586, 17.455], [-1.489, 3.225, 17.474], [-0.144, 5.907, 17.448], [-2.811, 7.227, 17.467], [-1.491, 9.921, 17.48], [-4.162, 11.259, 17.47], [-4.154, 4.574, 17.47], [1.204, 8.578, 17.468], [0.527, 3.897, 19.612], [-4.823, 6.571, 19.611], [-2.151, 5.235, 19.618], [-0.811, 1.22, 19.612], [-6.164, 3.901, 19.621], [-3.488, 2.559, 19.625], [1.863, 6.576, 19.614], [-3.492, 9.248, 19.616], [-0.81, 7.905, 19.621], [-4.154, 11.254, 19.608], [-1.489, 9.913, 19.626], [1.196, 8.587, 19.604], [-5.499, 8.587, 19.632], [-2.813, 7.249, 19.64], [-0.14, 5.896, 19.608], [-6.834, 5.913, 19.614], [-4.158, 4.559, 19.596], [-1.478, 3.221, 19.632], [-6.837, 5.906, 21.722], [-4.155, 4.564, 21.726], [-1.479, 3.227, 21.721], [-4.153, 11.254, 21.716], [-1.481, 9.915, 21.73], [1.195, 8.582, 21.727], [-5.493, 8.577, 21.73], [-2.816, 7.247, 21.73], [-0.144, 5.902, 21.73], [-3.496, 9.249, 21.727], [-0.801, 7.9, 21.722], [1.857, 6.578, 21.727], [-4.819, 6.563, 21.715], [-2.157, 5.234, 21.726], [0.534, 3.908, 21.724], [-6.158, 3.907, 21.735], [-3.494, 2.564, 21.73], [-0.812, 1.211, 21.73], [-6.16, 3.898, 23.835], [-3.493, 2.559, 23.831], [-0.809, 1.218, 23.833], [-3.489, 9.249, 23.84], [-0.811, 7.913, 23.84], [1.861, 6.572, 23.839], [-4.827, 6.572, 23.832], [-2.147, 5.235, 23.83], [0.533, 3.899, 23.832], [-2.818, 7.241, 23.817], [-0.15, 5.904, 23.847], [-5.485, 8.58, 23.833], [-4.148, 4.567, 23.856], [-1.473, 3.222, 23.816], [-6.835, 5.911, 23.824], [-1.495, 9.915, 23.836], [1.199, 8.582, 23.855], [-4.163, 11.249, 23.821]]}}], "notes_on_the_results": {"notes": ["at hole barriers under 0.02 eV the Fermi level is inside r²SCAN's own valence band, whose holes may hold the barrier up"]}, "run_times": ["structure search with the learned potential PET-MAD, 6 runs (110 to 235 atoms): 542 to 907 s each on 16 vCPUs (AMD EPYC, Intel Xeon).", "r²SCAN relaxation in our DFT code (221 atoms): 409 s on 16 vCPUs (Intel Xeon).", "r²SCAN single point in our DFT code (221 atoms): 420 s on 60 vCPUs (AMD EPYC)."]}